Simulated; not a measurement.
{"material": "amorphous Ti₀.₈Sr₀.₂O₁.₈ on 4H-SiC", "family": "amorphous insulators on GaN and silicon carbide", "design": {"channel": "4H-SiC", "host": "Ti", "guest": "Sr", "share": 0.2, "nitrogen": 0}, "what": "one periodic stack of amorphous Ti₀.₈Sr₀.₂O₁.₈ and 4H-SiC(0001), with two interfaces", "formula": "Sr7Ti28C120H24O75Si120", "method": "Quenched from the melt with the learned potential PET-MAD, and partly relaxed in r²SCAN with the channel's inner planes held. The barriers use this stack's line-up, HSE06 edges for the channel, and dielectric-dependent PBE0 edges for the vibrating glass. The channel is two mirrored halves, whose backs are capped with hydrogen and face each other across a gap.", "check_against_measurements": {"summary": "Barriers for holes were compared with 18 photoemission values from three groups, mostly of simple oxides on GaN. A change of insulator within one group's values was 0.63 eV off, against 1.03 eV for predicting no change, but among the metal oxides alone it was hardly better than predicting no change. Barriers for electrons failed the same check (1.6 eV off, no better than no change), and oxynitrides, the interface's own dipole and the other properties are unchecked.", "properties": {"barrier for holes": {"bar": "missed, with an error in a change of 0.63 eV, where 0.5 was allowed and predicting no change gives 1.03", "least_change_taken_as_resolved": "0.65 eV"}}, "failed": {"barrier for electrons": "an error in a change of 1.63 eV, against a bar of 0.50 and 1.60 for predicting no change"}}, "known_limit": "Against 12 measured cases on GaN and SiC, ten of this method's conduction edges were within about 0.8 eV, as often high as low. MgO's was about 3 eV too low, and that of an oxide of Al and Ti 1.5 eV too high. So a change in the barrier for electrons between insulators was no better than predicting none.", "caveats": ["By our own rule, a cell is partly crystallised if its cations' strongest Bragg peak is over half a perfect crystal's. Glassy ones have 0.15 to 0.4 of it, and some lie between.", "The hybrid's gaps of these glasses can miss those of real films by about 2 eV either way. Silica's is 9.9 eV against a measured 8.9 (Afanas'ev and Stesmans, 2000), and MgO's barriers on GaN are 2.3 eV for holes and 0.1 for electrons, against a measured 1.2 and 2.8 (Supardan and colleagues, 2019)."], "quench_ps": 13.8, "partly_crystallised": false, "strongest_bragg_peak_of_the_cations": 0.217, "barriers_ev": {"electrons": -0.295, "holes": 2.139}, "r2scan_gap_at_one_k_point_ev": 1.657, "largest_force_left_ev_angstrom": 0.074, "structure_from_learned_potential": {"lattice_angstrom": [[9.228, 5.328, 0.0], [-9.228, 5.328, 0.0], [0.0, 0.0, 45.059]], "sites_fractional": [["Si", 0.0043, 0.5062, 0.6072], ["Si", 0.1685, 0.8351, 0.6064], ["Si", 0.9977, 0.0007, 0.6075], ["Si", 0.1627, 0.3332, 0.6065], ["Si", 0.3308, 0.6656, 0.6084], ["Si", 0.3282, 0.1694, 0.6066], ["Si", 0.4949, 0.5039, 0.6113], ["Si", 0.6691, 0.8369, 0.6084], ["Si", 0.4986, 0.0056, 0.6086], ["Si", 0.6739, 0.3402, 0.61], ["Si", 0.8358, 0.6667, 0.6088], ["Si", 0.8355, 0.1672, 0.6088], ["C", 0.1696, 0.67, 0.5932], ["C", 0.3335, 0.0038, 0.5934], ["C", 0.163, 0.1672, 0.593], ["C", 0.3321, 0.5013, 0.5942], ["C", 0.499, 0.8359, 0.5959], ["C", 0.5018, 0.3381, 0.5968], ["C", 0.666, 0.6667, 0.5961], ["C", 0.8328, 0.0017, 0.5934], ["C", 0.6679, 0.1695, 0.5957], ["C", 0.8356, 0.5025, 0.5937], ["C", 0.0005, 0.8345, 0.5944], ["C", 0.9972, 0.3356, 0.5938], ["Si", 0.1672, 0.667, 0.5518], ["Si", 0.3335, 0.0006, 0.5519], ["Si", 0.1657, 0.1665, 0.5517], ["Si", 0.3336, 0.5004, 0.5524], ["Si", 0.4997, 0.8339, 0.5529], ["Si", 0.5009, 0.335, 0.5534], ["Si", 0.6663, 0.6661, 0.5532], ["Si", 0.8332, 0.0005, 0.5521], ["Si", 0.667, 0.1673, 0.553], ["Si", 0.8334, 0.5001, 0.5523], ["Si", 0.9997, 0.8333, 0.5523], ["Si", 0.9989, 0.3334, 0.5522], ["C", 0.1667, 0.5, 0.5385], ["C", 0.3333, 0.8333, 0.5385], ["C", 0.1667, 1.0, 0.5385], ["C", 0.3333, 0.3333, 0.5385], ["C", 0.5, 0.6667, 0.5385], ["C", 0.5, 0.1667, 0.5385], ["C", 0.6667, 0.5, 0.5385], ["C", 0.8333, 0.8333, 0.5385], ["C", 0.6667, 1.0, 0.5385], ["C", 0.8333, 0.3333, 0.5385], ["C", 0.0, 0.6667, 0.5385], ["C", 0.0, 0.1667, 0.5385], ["Si", 0.1667, 0.5, 0.4964], ["Si", 0.3333, 0.8333, 0.4964], ["Si", 0.1667, 1.0, 0.4964], ["Si", 0.3333, 0.3333, 0.4964], ["Si", 0.5, 0.6667, 0.4964], ["Si", 0.5, 0.1667, 0.4964], ["Si", 0.6667, 0.5, 0.4964], ["Si", 0.8333, 0.8333, 0.4964], ["Si", 0.6667, 1.0, 0.4964], ["Si", 0.8333, 0.3333, 0.4964], ["Si", 0.0, 0.6667, 0.4964], ["Si", 0.0, 0.1667, 0.4964], ["C", 0.1667, 0.6667, 0.4824], ["C", 0.3333, 0.0, 0.4824], ["C", 0.1667, 0.1667, 0.4824], ["C", 0.3333, 0.5, 0.4824], ["C", 0.5, 0.8333, 0.4824], ["C", 0.5, 0.3333, 0.4824], ["C", 0.6667, 0.6667, 0.4824], ["C", 0.8333, 0.0, 0.4824], ["C", 0.6667, 0.1667, 0.4824], ["C", 0.8333, 0.5, 0.4824], ["C", 0.0, 0.8333, 0.4824], ["C", 0.0, 0.3333, 0.4824], ["Si", 0.1667, 0.6667, 0.4405], ["Si", 0.3333, 0.0, 0.4405], ["Si", 0.1667, 0.1667, 0.4405], ["Si", 0.3333, 0.5, 0.4405], ["Si", 0.5, 0.8333, 0.4405], ["Si", 0.5, 0.3333, 0.4405], ["Si", 0.6667, 0.6667, 0.4405], ["Si", 0.8333, 0.0, 0.4405], ["Si", 0.6667, 0.1667, 0.4405], ["Si", 0.8333, 0.5, 0.4405], ["Si", 0.0, 0.8333, 0.4405], ["Si", 0.0, 0.3333, 0.4405], ["C", 1.0, 0.5, 0.4267], ["C", 0.1667, 0.8333, 0.4267], ["C", 0.0, 0.0, 0.4267], ["C", 0.1667, 0.3333, 0.4267], ["C", 0.3333, 0.6667, 0.4267], ["C", 0.3333, 0.1667, 0.4267], ["C", 0.5, 0.5, 0.4267], ["C", 0.6667, 0.8333, 0.4267], ["C", 0.5, 1.0, 0.4267], ["C", 0.6667, 0.3333, 0.4267], ["C", 0.8333, 0.6667, 0.4267], ["C", 0.8333, 0.1667, 0.4267], ["Si", 1.0, 0.5, 0.3847], ["Si", 0.1667, 0.8333, 0.3847], ["Si", 0.0, 0.0, 0.3847], ["Si", 0.1667, 0.3333, 0.3847], ["Si", 0.3333, 0.6667, 0.3847], ["Si", 0.3333, 0.1667, 0.3847], ["Si", 0.5, 0.5, 0.3847], ["Si", 0.6667, 0.8333, 0.3847], ["Si", 0.5, 1.0, 0.3847], ["Si", 0.6667, 0.3333, 0.3847], ["Si", 0.8333, 0.6667, 0.3847], ["Si", 0.8333, 0.1667, 0.3847], ["C", 0.1667, 0.6667, 0.3707], ["C", 0.3333, 0.0, 0.3707], ["C", 0.1667, 0.1667, 0.3707], ["C", 0.3333, 0.5, 0.3707], ["C", 0.5, 0.8333, 0.3707], ["C", 0.5, 0.3333, 0.3707], ["C", 0.6667, 0.6667, 0.3707], ["C", 0.8333, 0.0, 0.3707], ["C", 0.6667, 0.1667, 0.3707], ["C", 0.8333, 0.5, 0.3707], ["C", 0.0, 0.8333, 0.3707], ["C", 0.0, 0.3333, 0.3707], ["H", 0.1667, 0.6667, 0.3469], ["H", 0.3333, 0.0, 0.3469], ["H", 0.1667, 0.1667, 0.3469], ["H", 0.3333, 0.5, 0.3469], ["H", 0.5, 0.8333, 0.3469], ["H", 0.5, 0.3333, 0.3469], ["H", 0.6667, 0.6667, 0.3469], ["H", 0.8333, 0.0, 0.3469], ["H", 0.6667, 0.1667, 0.3469], ["H", 0.8333, 0.5, 0.3469], ["H", 0.0, 0.8333, 0.3469], ["H", 0.0, 0.3333, 0.3469], ["Si", 0.9959, 0.5074, 0.9978], ["Si", 0.1681, 0.84, 0.9989], ["Si", 0.0019, 0.0031, 0.9992], ["Si", 0.1644, 0.3373, 0.9976], ["Si", 0.332, 0.6746, 0.9979], ["Si", 0.3317, 0.1745, 0.9994], ["Si", 0.4998, 0.5056, 0.0017], ["Si", 0.6663, 0.8374, 0.0013], ["Si", 0.4953, 0.0057, 0.0026], ["Si", 0.662, 0.3329, 0.0007], ["Si", 0.8319, 0.6708, 0.0019], ["Si", 0.8262, 0.1676, 0.9993], ["C", 0.1648, 0.6707, 0.0128], ["C", 0.329, 0.0062, 0.0146], ["C", 0.1654, 0.1714, 0.0135], ["C", 0.3323, 0.5066, 0.0128], ["C", 0.4985, 0.8375, 0.0139], ["C", 0.4982, 0.3377, 0.0144], ["C", 0.666, 0.6709, 0.0153], ["C", 0.8342, 0.0042, 0.0132], ["C", 0.664, 0.1695, 0.0154], ["C", 0.8299, 0.5017, 0.0137], ["C", 0.0006, 0.8358, 0.014], ["C", 0.9956, 0.3377, 0.0118], ["Si", 0.1663, 0.667, 0.0551], ["Si", 0.3319, 0.0011, 0.0561], ["Si", 0.1665, 0.1675, 0.0553], ["Si", 0.3327, 0.5013, 0.0552], ["Si", 0.4994, 0.8334, 0.0559], ["Si", 0.4994, 0.3337, 0.0561], ["Si", 0.6665, 0.6672, 0.0566], ["Si", 0.834, 0.0012, 0.0555], ["Si", 0.6667, 0.1674, 0.0565], ["Si", 0.8332, 0.5, 0.0558], ["Si", 0.0008, 0.834, 0.0558], ["Si", 0.9993, 0.3344, 0.0547], ["C", 0.1667, 0.5, 0.0697], ["C", 0.3333, 0.8333, 0.0697], ["C", 0.1667, 1.0, 0.0697], ["C", 0.3333, 0.3333, 0.0697], ["C", 0.5, 0.6667, 0.0697], ["C", 0.5, 0.1667, 0.0697], ["C", 0.6667, 0.5, 0.0697], ["C", 0.8333, 0.8333, 0.0697], ["C", 0.6667, 1.0, 0.0697], ["C", 0.8333, 0.3333, 0.0697], ["C", 0.0, 0.6667, 0.0697], ["C", 0.0, 0.1667, 0.0697], ["Si", 0.1667, 0.5, 0.1118], ["Si", 0.3333, 0.8333, 0.1118], ["Si", 0.1667, 1.0, 0.1118], ["Si", 0.3333, 0.3333, 0.1118], ["Si", 0.5, 0.6667, 0.1118], ["Si", 0.5, 0.1667, 0.1118], ["Si", 0.6667, 0.5, 0.1118], ["Si", 0.8333, 0.8333, 0.1118], ["Si", 0.6667, 1.0, 0.1118], ["Si", 0.8333, 0.3333, 0.1118], ["Si", 0.0, 0.6667, 0.1118], ["Si", 0.0, 0.1667, 0.1118], ["C", 0.1667, 0.6667, 0.1258], ["C", 0.3333, 0.0, 0.1258], ["C", 0.1667, 0.1667, 0.1258], ["C", 0.3333, 0.5, 0.1258], ["C", 0.5, 0.8333, 0.1258], ["C", 0.5, 0.3333, 0.1258], ["C", 0.6667, 0.6667, 0.1258], ["C", 0.8333, 0.0, 0.1258], ["C", 0.6667, 0.1667, 0.1258], ["C", 0.8333, 0.5, 0.1258], ["C", 0.0, 0.8333, 0.1258], ["C", 0.0, 0.3333, 0.1258], ["Si", 0.1667, 0.6667, 0.1677], ["Si", 0.3333, 0.0, 0.1677], ["Si", 0.1667, 0.1667, 0.1677], ["Si", 0.3333, 0.5, 0.1677], ["Si", 0.5, 0.8333, 0.1677], ["Si", 0.5, 0.3333, 0.1677], ["Si", 0.6667, 0.6667, 0.1677], ["Si", 0.8333, 0.0, 0.1677], ["Si", 0.6667, 0.1667, 0.1677], ["Si", 0.8333, 0.5, 0.1677], ["Si", 0.0, 0.8333, 0.1677], ["Si", 0.0, 0.3333, 0.1677], ["C", 1.0, 0.5, 0.1815], ["C", 0.1667, 0.8333, 0.1815], ["C", 0.0, 0.0, 0.1815], ["C", 0.1667, 0.3333, 0.1815], ["C", 0.3333, 0.6667, 0.1815], ["C", 0.3333, 0.1667, 0.1815], ["C", 0.5, 0.5, 0.1815], ["C", 0.6667, 0.8333, 0.1815], ["C", 0.5, 1.0, 0.1815], ["C", 0.6667, 0.3333, 0.1815], ["C", 0.8333, 0.6667, 0.1815], ["C", 0.8333, 0.1667, 0.1815], ["Si", 1.0, 0.5, 0.2235], ["Si", 0.1667, 0.8333, 0.2235], ["Si", 0.0, 0.0, 0.2235], ["Si", 0.1667, 0.3333, 0.2235], ["Si", 0.3333, 0.6667, 0.2235], ["Si", 0.3333, 0.1667, 0.2235], ["Si", 0.5, 0.5, 0.2235], ["Si", 0.6667, 0.8333, 0.2235], ["Si", 0.5, 1.0, 0.2235], ["Si", 0.6667, 0.3333, 0.2235], ["Si", 0.8333, 0.6667, 0.2235], ["Si", 0.8333, 0.1667, 0.2235], ["C", 0.1667, 0.6667, 0.2375], ["C", 0.3333, 0.0, 0.2375], ["C", 0.1667, 0.1667, 0.2375], ["C", 0.3333, 0.5, 0.2375], ["C", 0.5, 0.8333, 0.2375], ["C", 0.5, 0.3333, 0.2375], ["C", 0.6667, 0.6667, 0.2375], ["C", 0.8333, 0.0, 0.2375], ["C", 0.6667, 0.1667, 0.2375], ["C", 0.8333, 0.5, 0.2375], ["C", 0.0, 0.8333, 0.2375], ["C", 0.0, 0.3333, 0.2375], ["H", 0.1667, 0.6667, 0.2613], ["H", 0.3333, 0.0, 0.2613], ["H", 0.1667, 0.1667, 0.2613], ["H", 0.3333, 0.5, 0.2613], ["H", 0.5, 0.8333, 0.2613], ["H", 0.5, 0.3333, 0.2613], ["H", 0.6667, 0.6667, 0.2613], ["H", 0.8333, 0.0, 0.2613], ["H", 0.6667, 0.1667, 0.2613], ["H", 0.8333, 0.5, 0.2613], ["H", 0.0, 0.8333, 0.2613], ["H", 0.0, 0.3333, 0.2613], ["Ti", 0.1543, 0.3124, 0.7981], ["O", 0.8497, 0.6528, 0.6447], ["O", 0.7442, 0.5277, 0.7001], ["O", 0.1873, 0.8401, 0.6431], ["O", 0.9111, 0.503, 0.8984], ["Ti", 0.0233, 0.3027, 0.6727], ["Ti", 0.2846, 0.8815, 0.8733], ["O", 0.1849, 0.854, 0.9624], ["O", 0.3802, 0.1753, 0.819], ["O", 0.6841, 0.6116, 0.8561], ["O", 0.1328, 0.4446, 0.8726], ["O", 0.2787, 0.9756, 0.9092], ["Ti", 0.1769, 0.0237, 0.8174], ["O", 0.4648, 0.9999, 0.8575], ["O", 0.1423, 0.9384, 0.7429], ["O", 0.9764, 0.7815, 0.917], ["Ti", 0.2252, 0.7159, 0.8004], ["O", 0.3522, 0.7191, 0.6976], ["O", 0.6463, 0.729, 0.9077], ["O", 0.0334, 0.6314, 0.6949], ["O", 0.6943, 0.8091, 0.8137], ["O", 0.9634, 0.1398, 0.6943], ["O", 0.3022, 0.1546, 0.6425], ["O", 0.3308, 0.6979, 0.9615], ["O", 0.5298, 0.226, 0.9154], ["Ti", 0.193, 0.7102, 0.674], ["O", 0.7413, 0.2225, 0.7413], ["O", 0.7, 0.5068, 0.9222], ["O", 0.1684, 0.344, 0.9627], ["O", 0.6592, 0.9547, 0.6947], ["O", 0.9804, 0.991, 0.6437], ["Ti", 0.6683, 0.6787, 0.9434], ["Ti", 0.6051, 0.1603, 0.8329], ["Ti", 0.8616, 0.5193, 0.6695], ["O", 0.84, 0.8425, 0.6973], ["Ti", 0.0116, 0.782, 0.7741], ["O", 0.642, 0.276, 0.7965], ["Ti", 0.7257, 0.6511, 0.817], ["O", 0.6558, 0.3322, 0.8578], ["O", 0.7053, 0.3582, 0.6461], ["Sr", 0.2838, 0.2154, 0.8738], ["O", 0.4857, 0.0237, 0.6455], ["Sr", 0.6608, 0.1798, 0.6875], ["O", 0.3937, 0.7259, 0.7892], ["O", 0.3444, 0.1983, 0.9626], ["Sr", 0.673, 0.9532, 0.8784], ["O", 0.8248, 0.6738, 0.9653], ["O", 0.5919, 0.0191, 0.7975], ["Sr", 0.9902, 0.4308, 0.7394], ["Sr", 0.9449, 0.0226, 0.744], ["Ti", 0.6385, 0.1344, 0.9396], ["O", 0.4812, 0.0106, 0.9669], ["Ti", 0.5868, 0.8493, 0.789], ["O", 0.7595, 0.2203, 0.9068], ["Ti", 0.3794, 0.5677, 0.6773], ["O", 0.4632, 0.957, 0.7385], ["O", 0.0143, 0.9396, 0.7921], ["O", 0.1663, 0.4876, 0.8126], ["O", 0.8459, 0.7229, 0.7505], ["Sr", 0.938, 0.4661, 0.842], ["O", 0.148, 0.324, 0.6419], ["Ti", 0.837, 0.9705, 0.6691], ["O", 0.023, 0.5285, 0.6434], ["Ti", 0.2751, 0.5557, 0.8502], ["O", 0.9862, 0.5297, 0.9612], ["Ti", 0.7319, 0.6743, 0.7164], ["O", 0.7655, 0.1731, 0.8424], ["O", 0.6653, 0.8193, 0.965], ["O", 0.1724, 0.9484, 0.8535], ["O", 0.0784, 0.6398, 0.7725], ["O", 0.8999, 0.665, 0.8094], ["Ti", 0.5308, 0.8327, 0.7185], ["O", 0.2536, 0.8869, 0.6944], ["O", 0.532, 0.9576, 0.9194], ["O", 0.7874, 0.1505, 0.9637], ["O", 0.0136, 0.9943, 0.9637], ["O", 0.4083, 0.1452, 0.6969], ["O", 0.0888, 0.0839, 0.9064], ["O", 0.3786, 0.4538, 0.8501], ["Ti", 0.3218, 0.0124, 0.729], ["O", 0.0224, 0.2534, 0.7703], ["Ti", 0.1072, 0.9721, 0.9304], ["O", 0.8462, 0.1597, 0.6455], ["Ti", 0.9055, 0.6058, 0.9315], ["O", 0.3181, 0.6564, 0.6453], ["O", 0.2039, 0.4401, 0.6927], ["Ti", 0.7098, 0.3564, 0.8958], ["O", 0.4559, 0.699, 0.8686], ["O", 0.6832, 0.8495, 0.6444], ["O", 0.6555, 0.8561, 0.7516], ["O", 0.5184, 0.5131, 0.9645], ["Sr", 0.1375, 0.4722, 0.9257], ["Ti", 0.464, 0.3083, 0.789], ["O", 0.2136, 0.7114, 0.8427], ["Ti", 0.3327, 0.0305, 0.664], ["O", 0.5394, 0.6478, 0.7076], ["Ti", 0.4913, 0.3424, 0.9392], ["O", 0.4696, 0.5135, 0.6474], ["O", 0.5916, 0.5035, 0.7954], ["O", 0.3125, 0.3324, 0.7784], ["O", 0.4341, 0.4211, 0.908], ["O", 0.1314, 0.1719, 0.8255], ["O", 0.2216, 0.885, 0.7966], ["Ti", 0.5249, 0.576, 0.8777], ["O", 0.2593, 0.7371, 0.904], ["Ti", 0.5974, 0.1411, 0.7653], ["Ti", 0.3415, 0.8536, 0.9362], ["O", 0.6446, 0.3136, 0.9645], ["O", 0.9029, 0.3656, 0.6879], ["O", 0.4441, 0.1808, 0.7561]]}, "structure_after_r2scan": {"lattice_angstrom": [[9.228, 5.328, 0.0], [-9.228, 5.328, 0.0], [0.0, 0.0, 45.059]], "sites_fractional": [["Si", 0.0055, 0.5041, 0.6069], ["Si", 0.1698, 0.8326, 0.6066], ["Si", 0.9991, 0.9974, 0.6075], ["Si", 0.1647, 0.3311, 0.6066], ["Si", 0.3318, 0.6621, 0.6082], ["Si", 0.33, 0.1664, 0.607], ["Si", 0.4961, 0.5002, 0.6107], ["Si", 0.6702, 0.8337, 0.6083], ["Si", 0.5001, 0.0028, 0.6085], ["Si", 0.6755, 0.3366, 0.61], ["Si", 0.8364, 0.6635, 0.6088], ["Si", 0.8367, 0.1636, 0.6089], ["C", 0.1709, 0.668, 0.5931], ["C", 0.3347, 0.0013, 0.5935], ["C", 0.1647, 0.1649, 0.5933], ["C", 0.3331, 0.4984, 0.5939], ["C", 0.5002, 0.8333, 0.596], ["C", 0.5031, 0.3349, 0.5968], ["C", 0.667, 0.6641, 0.5959], ["C", 0.8342, 0.999, 0.5934], ["C", 0.6694, 0.1667, 0.5957], ["C", 0.8362, 0.4999, 0.5936], ["C", 0.0015, 0.8316, 0.5945], ["C", 0.9987, 0.3332, 0.5941], ["Si", 0.1675, 0.6668, 0.5518], ["Si", 0.3336, 0.0001, 0.5519], ["Si", 0.1659, 0.166, 0.5519], ["Si", 0.3336, 0.4999, 0.5523], ["Si", 0.4999, 0.8334, 0.5529], ["Si", 0.5011, 0.3343, 0.5533], ["Si", 0.6666, 0.6657, 0.5531], ["Si", 0.8335, 0.0, 0.5521], ["Si", 0.6674, 0.1668, 0.5529], ["Si", 0.8335, 0.4997, 0.5522], ["Si", 0.9999, 0.8328, 0.5524], ["Si", 0.999, 0.333, 0.5523], ["C", 0.1667, 0.5, 0.5385], ["C", 0.3333, 0.8333, 0.5385], ["C", 0.1667, 1.0, 0.5385], ["C", 0.3333, 0.3333, 0.5385], ["C", 0.5, 0.6667, 0.5385], ["C", 0.5, 0.1667, 0.5385], ["C", 0.6667, 0.5, 0.5385], ["C", 0.8333, 0.8333, 0.5385], ["C", 0.6667, 1.0, 0.5385], ["C", 0.8333, 0.3333, 0.5385], ["C", 0.0, 0.6667, 0.5385], ["C", 0.0, 0.1667, 0.5385], ["Si", 0.1667, 0.5, 0.4964], ["Si", 0.3333, 0.8333, 0.4964], ["Si", 0.1667, 1.0, 0.4964], ["Si", 0.3333, 0.3333, 0.4964], ["Si", 0.5, 0.6667, 0.4964], ["Si", 0.5, 0.1667, 0.4964], ["Si", 0.6667, 0.5, 0.4964], ["Si", 0.8333, 0.8333, 0.4964], ["Si", 0.6667, 1.0, 0.4964], ["Si", 0.8333, 0.3333, 0.4964], ["Si", 0.0, 0.6667, 0.4964], ["Si", 0.0, 0.1667, 0.4964], ["C", 0.1667, 0.6667, 0.4824], ["C", 0.3333, 0.0, 0.4824], ["C", 0.1667, 0.1667, 0.4824], ["C", 0.3333, 0.5, 0.4824], ["C", 0.5, 0.8333, 0.4824], ["C", 0.5, 0.3333, 0.4824], ["C", 0.6667, 0.6667, 0.4824], ["C", 0.8333, 0.0, 0.4824], ["C", 0.6667, 0.1667, 0.4824], ["C", 0.8333, 0.5, 0.4824], ["C", 0.0, 0.8333, 0.4824], ["C", 0.0, 0.3333, 0.4824], ["Si", 0.1667, 0.6667, 0.4405], ["Si", 0.3333, 0.0, 0.4405], ["Si", 0.1667, 0.1667, 0.4405], ["Si", 0.3333, 0.5, 0.4405], ["Si", 0.5, 0.8333, 0.4405], ["Si", 0.5, 0.3333, 0.4405], ["Si", 0.6667, 0.6667, 0.4405], ["Si", 0.8333, 0.0, 0.4405], ["Si", 0.6667, 0.1667, 0.4405], ["Si", 0.8333, 0.5, 0.4405], ["Si", 0.0, 0.8333, 0.4405], ["Si", 0.0, 0.3333, 0.4405], ["C", 1.0, 0.5, 0.4267], ["C", 0.1667, 0.8333, 0.4267], ["C", 0.0, 0.0, 0.4267], ["C", 0.1667, 0.3333, 0.4267], ["C", 0.3333, 0.6667, 0.4267], ["C", 0.3333, 0.1667, 0.4267], ["C", 0.5, 0.5, 0.4267], ["C", 0.6667, 0.8333, 0.4267], ["C", 0.5, 1.0, 0.4267], ["C", 0.6667, 0.3333, 0.4267], ["C", 0.8333, 0.6667, 0.4267], ["C", 0.8333, 0.1667, 0.4267], ["Si", 1.0, 0.5, 0.3847], ["Si", 0.1667, 0.8333, 0.3847], ["Si", 0.0, 0.0, 0.3847], ["Si", 0.1667, 0.3333, 0.3847], ["Si", 0.3333, 0.6667, 0.3847], ["Si", 0.3333, 0.1667, 0.3847], ["Si", 0.5, 0.5, 0.3847], ["Si", 0.6667, 0.8333, 0.3847], ["Si", 0.5, 1.0, 0.3847], ["Si", 0.6667, 0.3333, 0.3847], ["Si", 0.8333, 0.6667, 0.3847], ["Si", 0.8333, 0.1667, 0.3847], ["C", 0.1667, 0.6667, 0.3707], ["C", 0.3333, 0.0, 0.3707], ["C", 0.1667, 0.1667, 0.3707], ["C", 0.3333, 0.5, 0.3707], ["C", 0.5, 0.8333, 0.3707], ["C", 0.5, 0.3333, 0.3707], ["C", 0.6667, 0.6667, 0.3707], ["C", 0.8333, 0.0, 0.3707], ["C", 0.6667, 0.1667, 0.3707], ["C", 0.8333, 0.5, 0.3707], ["C", 0.0, 0.8333, 0.3707], ["C", 0.0, 0.3333, 0.3707], ["H", 0.1667, 0.6667, 0.3469], ["H", 0.3333, 0.0, 0.3469], ["H", 0.1667, 0.1667, 0.3469], ["H", 0.3333, 0.5, 0.3469], ["H", 0.5, 0.8333, 0.3469], ["H", 0.5, 0.3333, 0.3469], ["H", 0.6667, 0.6667, 0.3469], ["H", 0.8333, 0.0, 0.3469], ["H", 0.6667, 0.1667, 0.3469], ["H", 0.8333, 0.5, 0.3469], ["H", 0.0, 0.8333, 0.3469], ["H", 0.0, 0.3333, 0.3469], ["Si", 0.9966, 0.5032, 0.998], ["Si", 0.1694, 0.8359, 0.9992], ["Si", 0.0028, 0.999, 0.999], ["Si", 0.1648, 0.333, 0.9978], ["Si", 0.3322, 0.6695, 0.9986], ["Si", 0.3321, 0.1698, 0.9998], ["Si", 0.5, 0.5008, 0.0017], ["Si", 0.6664, 0.8332, 0.001], ["Si", 0.4958, 0.0013, 0.0027], ["Si", 0.6627, 0.3285, 0.001], ["Si", 0.8329, 0.6671, 0.0018], ["Si", 0.8273, 0.1637, 0.9996], ["C", 0.1652, 0.6668, 0.0129], ["C", 0.3302, 0.0025, 0.0146], ["C", 0.1656, 0.1674, 0.0135], ["C", 0.3329, 0.5024, 0.0128], ["C", 0.4992, 0.8338, 0.0138], ["C", 0.4988, 0.3339, 0.0144], ["C", 0.6664, 0.6672, 0.015], ["C", 0.8348, 0.0002, 0.0129], ["C", 0.6646, 0.1655, 0.0154], ["C", 0.8304, 0.4983, 0.0136], ["C", 0.0012, 0.8324, 0.0138], ["C", 0.9964, 0.3343, 0.0119], ["Si", 0.1661, 0.6663, 0.0552], ["Si", 0.332, 0.0005, 0.0561], ["Si", 0.1664, 0.1667, 0.0553], ["Si", 0.3329, 0.5005, 0.0552], ["Si", 0.4996, 0.8329, 0.0559], ["Si", 0.4994, 0.333, 0.0561], ["Si", 0.6665, 0.6667, 0.0565], ["Si", 0.8341, 0.0003, 0.0554], ["Si", 0.6666, 0.1667, 0.0565], ["Si", 0.8331, 0.4993, 0.0558], ["Si", 0.0008, 0.8333, 0.0557], ["Si", 0.9992, 0.3337, 0.0547], ["C", 0.1667, 0.5, 0.0697], ["C", 0.3333, 0.8333, 0.0697], ["C", 0.1667, 1.0, 0.0697], ["C", 0.3333, 0.3333, 0.0697], ["C", 0.5, 0.6667, 0.0697], ["C", 0.5, 0.1667, 0.0697], ["C", 0.6667, 0.5, 0.0697], ["C", 0.8333, 0.8333, 0.0697], ["C", 0.6667, 1.0, 0.0697], ["C", 0.8333, 0.3333, 0.0697], ["C", 0.0, 0.6667, 0.0697], ["C", 0.0, 0.1667, 0.0697], ["Si", 0.1667, 0.5, 0.1118], ["Si", 0.3333, 0.8333, 0.1118], ["Si", 0.1667, 1.0, 0.1118], ["Si", 0.3333, 0.3333, 0.1118], ["Si", 0.5, 0.6667, 0.1118], ["Si", 0.5, 0.1667, 0.1118], ["Si", 0.6667, 0.5, 0.1118], ["Si", 0.8333, 0.8333, 0.1118], ["Si", 0.6667, 1.0, 0.1118], ["Si", 0.8333, 0.3333, 0.1118], ["Si", 0.0, 0.6667, 0.1118], ["Si", 0.0, 0.1667, 0.1118], ["C", 0.1667, 0.6667, 0.1258], ["C", 0.3333, 0.0, 0.1258], ["C", 0.1667, 0.1667, 0.1258], ["C", 0.3333, 0.5, 0.1258], ["C", 0.5, 0.8333, 0.1258], ["C", 0.5, 0.3333, 0.1258], ["C", 0.6667, 0.6667, 0.1258], ["C", 0.8333, 0.0, 0.1258], ["C", 0.6667, 0.1667, 0.1258], ["C", 0.8333, 0.5, 0.1258], ["C", 0.0, 0.8333, 0.1258], ["C", 0.0, 0.3333, 0.1258], ["Si", 0.1667, 0.6667, 0.1677], ["Si", 0.3333, 0.0, 0.1677], ["Si", 0.1667, 0.1667, 0.1677], ["Si", 0.3333, 0.5, 0.1677], ["Si", 0.5, 0.8333, 0.1677], ["Si", 0.5, 0.3333, 0.1677], ["Si", 0.6667, 0.6667, 0.1677], ["Si", 0.8333, 0.0, 0.1677], ["Si", 0.6667, 0.1667, 0.1677], ["Si", 0.8333, 0.5, 0.1677], ["Si", 0.0, 0.8333, 0.1677], ["Si", 0.0, 0.3333, 0.1677], ["C", 1.0, 0.5, 0.1815], ["C", 0.1667, 0.8333, 0.1815], ["C", 0.0, 0.0, 0.1815], ["C", 0.1667, 0.3333, 0.1815], ["C", 0.3333, 0.6667, 0.1815], ["C", 0.3333, 0.1667, 0.1815], ["C", 0.5, 0.5, 0.1815], ["C", 0.6667, 0.8333, 0.1815], ["C", 0.5, 1.0, 0.1815], ["C", 0.6667, 0.3333, 0.1815], ["C", 0.8333, 0.6667, 0.1815], ["C", 0.8333, 0.1667, 0.1815], ["Si", 1.0, 0.5, 0.2235], ["Si", 0.1667, 0.8333, 0.2235], ["Si", 0.0, 0.0, 0.2235], ["Si", 0.1667, 0.3333, 0.2235], ["Si", 0.3333, 0.6667, 0.2235], ["Si", 0.3333, 0.1667, 0.2235], ["Si", 0.5, 0.5, 0.2235], ["Si", 0.6667, 0.8333, 0.2235], ["Si", 0.5, 1.0, 0.2235], ["Si", 0.6667, 0.3333, 0.2235], ["Si", 0.8333, 0.6667, 0.2235], ["Si", 0.8333, 0.1667, 0.2235], ["C", 0.1667, 0.6667, 0.2375], ["C", 0.3333, 0.0, 0.2375], ["C", 0.1667, 0.1667, 0.2375], ["C", 0.3333, 0.5, 0.2375], ["C", 0.5, 0.8333, 0.2375], ["C", 0.5, 0.3333, 0.2375], ["C", 0.6667, 0.6667, 0.2375], ["C", 0.8333, 0.0, 0.2375], ["C", 0.6667, 0.1667, 0.2375], ["C", 0.8333, 0.5, 0.2375], ["C", 0.0, 0.8333, 0.2375], ["C", 0.0, 0.3333, 0.2375], ["H", 0.1667, 0.6667, 0.2613], ["H", 0.3333, 0.0, 0.2613], ["H", 0.1667, 0.1667, 0.2613], ["H", 0.3333, 0.5, 0.2613], ["H", 0.5, 0.8333, 0.2613], ["H", 0.5, 0.3333, 0.2613], ["H", 0.6667, 0.6667, 0.2613], ["H", 0.8333, 0.0, 0.2613], ["H", 0.6667, 0.1667, 0.2613], ["H", 0.8333, 0.5, 0.2613], ["H", 0.0, 0.8333, 0.2613], ["H", 0.0, 0.3333, 0.2613], ["Ti", 0.1588, 0.2789, 0.7989], ["O", 0.8493, 0.6474, 0.6448], ["O", 0.743, 0.5132, 0.7], ["O", 0.1891, 0.836, 0.6433], ["O", 0.9171, 0.4927, 0.8978], ["Ti", 0.0233, 0.2873, 0.6728], ["Ti", 0.2907, 0.854, 0.8741], ["O", 0.1893, 0.8484, 0.9626], ["O", 0.3866, 0.1448, 0.8199], ["O", 0.6897, 0.5809, 0.8567], ["O", 0.1376, 0.4226, 0.8725], ["O", 0.2847, 0.9547, 0.909], ["Ti", 0.1815, 0.9929, 0.8179], ["O", 0.4717, 0.9735, 0.8581], ["O", 0.1502, 0.9142, 0.7432], ["O", 0.981, 0.7719, 0.917], ["Ti", 0.2331, 0.6908, 0.7999], ["O", 0.3546, 0.7032, 0.6971], ["O", 0.6514, 0.7107, 0.9073], ["O", 0.035, 0.6241, 0.6944], ["O", 0.6977, 0.7761, 0.8129], ["O", 0.9653, 0.1252, 0.6949], ["O", 0.3085, 0.1506, 0.6431], ["O", 0.3318, 0.6894, 0.962], ["O", 0.5332, 0.2133, 0.915], ["Ti", 0.1947, 0.7002, 0.6732], ["O", 0.7512, 0.2014, 0.7415], ["O", 0.7046, 0.4916, 0.9221], ["O", 0.1687, 0.3361, 0.9629], ["O", 0.6631, 0.9418, 0.6947], ["O", 0.9834, 0.9856, 0.6438], ["Ti", 0.6695, 0.6708, 0.9443], ["Ti", 0.6134, 0.1323, 0.8334], ["Ti", 0.8647, 0.5149, 0.6689], ["O", 0.8417, 0.8253, 0.6971], ["Ti", 0.0131, 0.7511, 0.774], ["O", 0.6495, 0.2471, 0.7972], ["Ti", 0.7293, 0.6199, 0.8177], ["O", 0.6644, 0.3056, 0.8573], ["O", 0.7102, 0.3515, 0.6461], ["Sr", 0.3065, 0.1887, 0.8742], ["O", 0.489, 0.0194, 0.6454], ["Sr", 0.6667, 0.1694, 0.6872], ["O", 0.3994, 0.6963, 0.7876], ["O", 0.346, 0.188, 0.9627], ["Sr", 0.678, 0.9316, 0.88], ["O", 0.8252, 0.6659, 0.9649], ["O", 0.6027, 0.9896, 0.7968], ["Sr", 0.0069, 0.404, 0.739], ["Sr", 0.9556, 0.996, 0.7435], ["Ti", 0.6413, 0.1239, 0.9399], ["O", 0.4817, 0.0031, 0.9666], ["Ti", 0.593, 0.8184, 0.7879], ["O", 0.7657, 0.2099, 0.9072], ["Ti", 0.3763, 0.5501, 0.6768], ["O", 0.4705, 0.9353, 0.7386], ["O", 0.0206, 0.9105, 0.7923], ["O", 0.173, 0.4553, 0.8123], ["O", 0.8518, 0.7018, 0.7502], ["Sr", 0.9456, 0.4414, 0.842], ["O", 0.1537, 0.3233, 0.6422], ["Ti", 0.8379, 0.956, 0.6694], ["O", 0.0254, 0.5282, 0.6432], ["Ti", 0.2812, 0.5263, 0.8496], ["O", 0.9871, 0.5218, 0.9611], ["Ti", 0.7312, 0.6578, 0.7165], ["O", 0.7726, 0.1423, 0.8429], ["O", 0.664, 0.813, 0.9645], ["O", 0.1741, 0.9154, 0.8537], ["O", 0.0821, 0.6105, 0.7725], ["O", 0.9042, 0.6364, 0.8092], ["Ti", 0.5344, 0.8132, 0.7177], ["O", 0.2649, 0.8749, 0.6942], ["O", 0.5389, 0.9441, 0.9204], ["O", 0.7906, 0.1446, 0.9638], ["O", 0.0148, 0.986, 0.9634], ["O", 0.4121, 0.1318, 0.6981], ["O", 0.1099, 0.0772, 0.9069], ["O", 0.3854, 0.4265, 0.8505], ["Ti", 0.3299, 0.9927, 0.7294], ["O", 0.0271, 0.2204, 0.771], ["Ti", 0.1133, 0.9594, 0.9316], ["O", 0.8483, 0.1524, 0.6456], ["Ti", 0.9071, 0.5946, 0.9312], ["O", 0.3173, 0.6471, 0.6451], ["O", 0.2038, 0.4231, 0.6941], ["Ti", 0.717, 0.3437, 0.8956], ["O", 0.4616, 0.6748, 0.8674], ["O", 0.6857, 0.8423, 0.6443], ["O", 0.6604, 0.8259, 0.7503], ["O", 0.5199, 0.5039, 0.9644], ["Sr", 0.1348, 0.4562, 0.9253], ["Ti", 0.4706, 0.2773, 0.79], ["O", 0.2221, 0.6838, 0.8417], ["Ti", 0.3363, 0.0239, 0.6643], ["O", 0.5392, 0.6295, 0.7063], ["Ti", 0.4959, 0.3295, 0.9398], ["O", 0.4709, 0.5052, 0.6468], ["O", 0.5971, 0.4728, 0.7958], ["O", 0.3163, 0.297, 0.7792], ["O", 0.4379, 0.4049, 0.9082], ["O", 0.137, 0.1413, 0.8266], ["O", 0.231, 0.8591, 0.7965], ["Ti", 0.5303, 0.5537, 0.8779], ["O", 0.2692, 0.7189, 0.9041], ["Ti", 0.608, 0.1158, 0.7655], ["Ti", 0.3472, 0.8433, 0.937], ["O", 0.645, 0.3043, 0.9647], ["O", 0.9096, 0.3563, 0.6878], ["O", 0.4543, 0.1558, 0.7569]]}, "definitions": "The barrier for holes is the channel's valence edge less the insulator's, and that for electrons is the insulator's conduction edge less the channel's. By our own rule, the glass's valence edge passes over one filled level for every 20 anions, which in oxides usually puts it 0.2 to 0.7 eV under the highest, and with nitrogen can put it further. Its conduction edge passes over up to as many empty levels that are spread over fewer than ten atoms.", "run_times": ["r²SCAN and HSE06 on the channel's crystal (8 atoms): 8 s on 16 vCPUs (Intel Xeon).", "melt, quench and vibrations of the glass with PET-MAD, 6 runs (98 atoms): 1,017 to 2,001 s each on 4 vCPUs (AMD EPYC, Intel Xeon).", "r²SCAN relaxation of the glass in the DFT code, 6 runs (98 atoms): 176 to 836 s each on 16 vCPUs (Intel Xeon).", "levels of the glass in the DFT code, once with HSE06 and twice with dielectric-dependent PBE0, 6 runs (98 atoms): 339 to 502 s each on 16 vCPUs (Intel Xeon).", "melt and quench of the insulator on the channel with PET-MAD, 10 runs (278 atoms): 1,322 to 4,256 s each on 16 vCPUs (AMD EPYC).", "r²SCAN relaxation of the stack in the DFT code, 10 runs (374 atoms): 235 to 494 s each on 16 vCPUs (Intel Xeon)."]}